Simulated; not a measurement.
{"material": "YB₂ on AlN(000-1)", "family": "contacts to nitride semiconductors", "design": {"semiconductor": "AlN", "face": "(000-1)", "contact": "YB2"}, "name": "YB₂ on AlN(000-1)", "semiconductor": "AlN", "semiconductor_face": "(000-1)", "contact": "YB2", "contact_structure": "relaxed from COD 1510853", "contact_space_group": "P6/mmm", "spin": "none, so any magnetic order is left out", "terminating_element": null, "segregated_element": null, "method": "Periodic cells of alternating semiconductor and contact, each with two interfaces and its own orientation of the contact, which takes the strain. The learned potential PET-MAD chose each cell's endings and arrangement. Our DFT code then relaxed all but the semiconductor's middle in r²SCAN (PAW, 480 eV). A barrier joins r²SCAN's Fermi level to the bulk's HSE06 band edges through the electrostatic potential in that middle, with spin–orbit coupling in the valence edge. It is the named face's, and the interface energy is the mean of that face's and the opposite one's. The interface energy is against the bulk semiconductor and the strained contact, whose strain energy is the learned potential's, at the chemical potentials given, which are in the middle of any range that is left free, and against the pure element for any added atoms. That with no reservoir has each cell at the potentials that favour it least, of those that the two crystals allow. A relaxation has settled once its forces are under 0.12 eV/Å and the next step promises under 0.03 eV, or once they are under 0.35 eV/Å and two steps have gained under 0.03 eV.", "check_against_measurements": {"summary": "This method failed its comparison with measurements on such contacts. Against published electron barriers of 13 contacts on GaN and AlN, it was 1.16 eV off (root mean square), though studies of n-type and p-type layers differ by more than that among themselves. Within one study, the difference between two contacts was 1.00 eV off, which is worse than the 0.42 eV of predicting none. AlGaN₂, BN, most compounds and interface energies are unchecked. That comparison came before the search was made to favour stoichiometric faces, and a rerun of most of its cases was still worse than predicting none. The calculated gaps of GaN and AlN are 3.15 and 5.61 eV, against a measured 3.43 (Liu et al., MRS Proceedings) and 6.02 (Physical Review B 82, 075208, 2010). So these values are this method's, and aren't known to be a real contact's.", "properties": {}}, "notes": ["with one cell, the barrier is that of the arrangement found, and another search could give a different one", "on this polar face the barrier is rough, as the potential's slope in the semiconductor's middle is followed in a straight line to the face", "every interface is clean and at 0 K; the search lets the outer 3 to 4 Å of each crystal mix, which for a reactive metal can take up most or all of the contact, as that may be only 11 Å thick", "the search is short and can miss the lowest arrangement, and the barriers have no image lowering or band bending", "the k-mesh is shifted to leave out the zone's centre, so states at a band's very edge aren't sampled; a negative barrier means that the Fermi level lies in the band, and its size is rough", "VASP supplied the band edges' small steps from the k-mesh to the true extrema, and the spin–orbit shift", "in choosing the cells, any more or less N than a stoichiometric face has was priced at whichever end of the semiconductor's range of chemical potentials favours it least", "the search could add or remove outer atoms, so the element that meets the contact needn't be the one that usually ends this face"], "electron_barrier_eV": 1.24, "hole_barrier_eV": 4.37, "hse06_band_gap_eV": 5.61, "interface_energy_J_per_m2": 1.66, "interface_energy_with_no_reservoir_J_per_m2": 2.58, "values_are": "means over the cells", "cells_without_a_result": 0, "barrier_standard_error_eV": 0.27, "barrier_standard_error_is": "from the 0.27 eV by which such a contact's cells usually scatter", "chemical_potentials_against_the_elements_eV": {"Al": -1.63, "N": -1.63, "Y": -0.96, "B": -0.48}, "cells": [{"contact_face": "(0001)", "contact_strains_percent": [-5.9, -5.9], "area_angstrom2": 25.1, "formula": "Al27B18N27Y12", "electron_barrier_eV": 1.24, "hole_barrier_eV": 4.37, "interface_energy_J_per_m2": 1.66, "rough_electron_barrier_at_the_opposite_face_eV": 3.15, "k_mesh": [6, 6, 1], "largest_force_eV_per_angstrom": 0.029, "relaxation_settled": true, "thickest_mixed_layer_angstrom": 0.0, "contact_atoms": 30, "contact_atoms_over_3.6_angstrom_from_the_semiconductors": 24, "structure_from_the_learned_potential": {"lattice_angstrom": [[4.659, 2.69, 0.0], [-4.659, 2.69, 0.0], [0.0, -1.784, 37.101]], "species": ["B", "B", "B", "B", "B", "B", "Y", "Y", "Y", "Al", "Al", "Al", "N", "N", "N", "Al", "Al", "Al", "N", "N", "N", "Al", "Al", "Al", "N", "N", "N", "Al", "Al", "Al", "N", "N", "N", "Al", "Al", "Al", "N", "N", "N", "Al", "Al", "Al", "N", "N", "N", "Al", "Al", "Al", "N", "N", "N", "Al", "Al", "Al", "N", "N", "N", "Al", "Al", "Al", "N", "N", "N", "Y", "Y", "Y", "B", "B", "B", "B", "B", "B", "Y", "Y", "Y", "B", "B", "B", "B", "B", "B", "Y", "Y", "Y"], "cartesian_positions_angstrom": [[1.558, 4.475, -15.006], [3.111, 1.786, -15.006], [0.005, 1.786, -15.006], [4.663, 2.684, -14.998], [1.558, 2.684, -14.998], [-1.548, 2.684, -14.998], [1.558, 0.888, -12.998], [0.005, 3.578, -12.998], [3.111, 3.578, -12.997], [4.659, 2.69, -10.269], [-1.552, 2.69, -10.269], [1.554, 2.69, -10.269], [-1.553, 0.897, -9.658], [1.553, 0.897, -9.658], [0.0, 3.587, -9.658], [1.553, 0.896, -7.746], [-1.553, 0.897, -7.746], [0.0, 3.587, -7.746], [0.0, -0.0, -7.175], [1.553, 2.689, -7.175], [-1.552, 2.69, -7.175], [-1.552, 2.689, -5.265], [0.001, -0.0, -5.265], [1.554, 2.69, -5.265], [1.553, 0.896, -4.687], [-1.552, 0.896, -4.687], [-0.0, 3.586, -4.687], [1.553, 0.897, -2.781], [-1.553, 0.897, -2.781], [0.0, 3.586, -2.781], [-1.553, 2.69, -2.193], [0.0, 0.0, -2.193], [1.553, 2.69, -2.193], [-1.553, 2.69, -0.294], [0.0, 0.0, -0.294], [1.553, 2.69, -0.294], [1.553, 0.897, 0.294], [-1.553, 0.897, 0.294], [0.0, 3.586, 0.294], [1.553, 0.897, 2.193], [-1.553, 0.897, 2.193], [0.0, 3.586, 2.193], [-1.553, 2.69, 2.781], [0.0, 0.0, 2.781], [1.553, 2.69, 2.781], [-1.552, 2.69, 4.662], [0.001, 0.0, 4.662], [1.554, 2.69, 4.662], [1.553, 0.896, 5.29], [-1.553, 0.896, 5.29], [0.0, 3.586, 5.29], [-0.001, 3.587, 7.159], [1.552, 0.897, 7.159], [-1.554, 0.897, 7.159], [-1.553, 2.69, 7.798], [-4.659, 2.69, 7.798], [1.553, 2.69, 7.798], [0.001, 0.002, 9.653], [-1.552, 2.691, 9.653], [1.554, 2.691, 9.653], [-1.553, 0.898, 10.383], [-0.0, 3.588, 10.383], [1.553, 0.898, 10.383], [-1.554, 4.481, 12.25], [1.552, 4.481, 12.25], [-0.001, 1.791, 12.25], [-3.106, 3.586, 14.133], [3.106, 3.586, 14.133], [0.0, 3.586, 14.133], [-1.552, 2.688, 14.141], [0.001, 5.378, 14.141], [1.554, 2.688, 14.141], [-1.552, 4.484, 16.133], [0.001, 1.794, 16.133], [-3.105, 1.794, 16.133], [-1.55, 2.69, 18.122], [-4.656, 2.69, 18.122], [1.556, 2.69, 18.122], [-3.103, 3.588, 18.122], [-1.55, 0.898, 18.122], [0.003, 3.588, 18.122], [-1.55, 4.485, 20.112], [0.003, 1.796, 20.112], [-3.103, 1.796, 20.112]]}, "structure_relaxed_in_r2scan": {"lattice_angstrom": [[4.659, 2.69, 0.0], [-4.659, 2.69, 0.0], [-0.0, -1.796, 37.08]], "species": ["B", "B", "B", "B", "B", "B", "Y", "Y", "Y", "Al", "Al", "Al", "N", "N", "N", "Al", "Al", "Al", "N", "N", "N", "Al", "Al", "Al", "N", "N", "N", "Al", "Al", "Al", "N", "N", "N", "Al", "Al", "Al", "N", "N", "N", "Al", "Al", "Al", "N", "N", "N", "Al", "Al", "Al", "N", "N", "N", "Al", "Al", "Al", "N", "N", "N", "Al", "Al", "Al", "N", "N", "N", "Y", "Y", "Y", "B", "B", "B", "B", "B", "B", "Y", "Y", "Y", "B", "B", "B", "B", "B", "B", "Y", "Y", "Y"], "cartesian_positions_angstrom": [[1.554, 4.484, -14.985], [3.107, 1.794, -14.985], [0.001, 1.794, -14.985], [4.66, 2.682, -14.957], [1.554, 2.682, -14.957], [-1.552, 2.682, -14.957], [1.554, 0.89, -13.026], [0.001, 3.58, -13.026], [3.107, 3.58, -13.026], [4.659, 2.693, -10.296], [-1.553, 2.693, -10.296], [1.553, 2.693, -10.296], [-1.553, 0.899, -9.665], [1.553, 0.899, -9.665], [0.0, 3.588, -9.665], [1.553, 0.896, -7.771], [-1.553, 0.897, -7.771], [0.0, 3.587, -7.771], [-0.0, 0.0, -7.169], [1.553, 2.69, -7.169], [-1.552, 2.69, -7.169], [-1.553, 2.69, -5.276], [0.0, -0.0, -5.276], [1.553, 2.69, -5.276], [1.553, 0.897, -4.674], [-1.553, 0.896, -4.674], [-0.0, 3.586, -4.674], [1.553, 0.897, -2.781], [-1.553, 0.897, -2.781], [0.0, 3.586, -2.781], [-1.553, 2.69, -2.193], [0.0, 0.0, -2.193], [1.553, 2.69, -2.193], [-1.553, 2.69, -0.294], [0.0, 0.0, -0.294], [1.553, 2.69, -0.294], [1.553, 0.897, 0.294], [-1.553, 0.897, 0.294], [0.0, 3.586, 0.294], [1.553, 0.897, 2.193], [-1.553, 0.897, 2.193], [0.0, 3.586, 2.193], [-1.553, 2.69, 2.781], [0.0, 0.0, 2.781], [1.553, 2.69, 2.781], [-1.553, 2.691, 4.675], [0.0, 0.001, 4.675], [1.553, 2.691, 4.675], [1.553, 0.898, 5.276], [-1.553, 0.898, 5.276], [0.0, 3.588, 5.276], [0.0, 3.589, 7.17], [1.553, 0.899, 7.17], [-1.553, 0.899, 7.17], [-1.552, 2.692, 7.768], [-4.658, 2.692, 7.768], [1.553, 2.692, 7.768], [0.0, 0.002, 9.657], [-1.552, 2.692, 9.657], [1.553, 2.692, 9.657], [-1.552, 0.9, 10.314], [0.0, 3.59, 10.314], [1.553, 0.9, 10.314], [-1.552, 4.474, 12.266], [1.554, 4.474, 12.266], [0.001, 1.784, 12.266], [-3.105, 3.58, 14.147], [3.106, 3.58, 14.147], [0.001, 3.58, 14.147], [-1.552, 2.683, 14.139], [0.001, 5.373, 14.139], [1.554, 2.683, 14.139], [-1.552, 4.477, 16.135], [0.001, 1.787, 16.135], [-3.105, 1.787, 16.135], [-1.552, 2.697, 18.134], [-4.658, 2.697, 18.134], [1.554, 2.697, 18.134], [-3.105, 3.568, 18.128], [-1.552, 0.878, 18.128], [0.001, 3.568, 18.128], [-1.552, 4.478, 20.113], [0.001, 1.789, 20.113], [-3.105, 1.789, 20.113]]}}], "notes_on_the_results": {"notes": ["the search could add or remove atoms at the chemical potentials given, as if from a reservoir, and the interface energy includes what that gained; had the two crystals been their only source, with pure elements left over, the same cells would give 2.58 J/m², or less if those elements reacted in turn"]}, "run_times": ["structure search with the learned potential PET-MAD, 2 runs (84 to 193 atoms): 449 to 817 s each on 16 vCPUs (AMD EPYC).", "r²SCAN relaxation in our DFT code (84 atoms): 152 s on 16 vCPUs (Intel Xeon).", "r²SCAN single point in our DFT code (84 atoms): 108 s on 16 vCPUs (AMD EPYC)."]}